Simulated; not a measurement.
{"step": "WF5* + AlH3F* → WHF5* + AlH2F*", "face": "W(110)", "about": "Part of a network of reactions for the thermal atomic layer deposition of W on itself. The slab was cut from the crystal at rev-vdW-DF2's lattice (a = 3.172 Å), and is 6.7 Å thick, with its lowest 50% of atoms held. In rev-vdW-DF2's tests of this slab with Cl, CO and an adatom, a finer k-mesh than the energies' moved an energy of adsorption by up to 0.04 eV (2.1%), a wider cell (where the site was the same) by 0.010 eV (0.5%), and more held layers by 0.02 eV (0.8%), where the percentages are of those energies' mean size.", "method": "Plane-wave PAW DFT in our DFT code. rev-vdW-DF2 made the structures and vibrations, from starts that learned potentials proposed, and r²SCAN+rVV10, optB88-vdW and RPBE are single points on those structures. optB88-vdW is close kin to rev-vdW-DF2, so their agreement shows little, and RPBE has no dispersion, so it binds large fragments too weakly. A star marks what is adsorbed. Each fragment is alone in its cell on a clean face, where a film that grows is crowded and rough. Energies are electronic, with no zero-point energy unless they say so. The slab is W64, with its lowest 32 atoms held, in a cell of 1.14 nm² by 25 Å, with a dipole correction. Its k-mesh is 3×3 for structures and 3×3 for energies, which are extrapolated from a Gaussian smearing of 0.2 eV. Each energy had a search for lower electronic states. rev-vdW-DF2's also tested for a magnet, and the other methods have spin only where it found one. Wavenumbers are with the slab held still, so by the reduced mass the stretch of a bond to one of its atoms is too low, by up to about half where that atom is much the lighter. Reactants and products are each at their lowest found, and apart, from runs that aren't among those timed here. Atoms count as bonded within 1.22 times the sum of their covalent radii plus 0.1 Å, and hollows of different stacking aren't told apart.", "search": "The learned potential PET-MAD began 36 scans and 80 guesses with the bonds half made, and refined the lowest, which it also tried at 24 other places. Another learned potential climbed from 32 copies of the lowest tops. DFT tried 2 of the lowest paths, and a lower one may exist. Moves between sites and conformers are taken to be faster than the step. One calculator jumped between all these structures, which is the likely cause of any warning on its trajectory's energy.", "known_errors": ["Against 15 barriers of small molecules on Ru, Rh, Ir and NiAl, derived from measurements (three are those of functionals that match molecular beams, one of them RPBE), the mean absolute error was 0.41 eV (46% of the mean size) in rev-vdW-DF2, 0.50 (55%) in r²SCAN+rVV10, 0.35 (39%) in optB88-vdW and 0.16 (18%) in RPBE. On average rev-vdW-DF2 put the 7 from the gas 0.56 eV (77%) too low, the 5 splittings on the surface 0.29 eV (31%) too low and the 3 recombinations 0.28 eV (22%) too high. In rev-vdW-DF2, 29 differences between them of over 0.2 eV (0.87 on average) were 58% off, and 86% had the right sign. So rev-vdW-DF2 missed our pass mark (0.2 eV and 25%, with differences under 50% off and 85% right in sign). RPBE met it. Trends between faces are barely tested. No measured case had a halogen, a precursor or a large ligand, or was on Mo or a silicide.", "In all 26 whole reactions that were checked against tabulated enthalpies (of metal halides, carbonyls and RuO₄), all four methods put the way from the gaseous precursor to the film too far uphill, by a mean 1.6 to 1.9 eV a molecule (47% to 57% of the mean size). Their spread doesn't show this error, and how it's shared among the steps is unknown.", "A random 162 steps were searched again on PET-MAD alone, about three times as hard and from another seed. In rev-vdW-DF2 its top was over 0.1 eV lower (about 14% of a typical barrier) in 24, and that much higher in 11. Only 10 of the lower ones were converged saddles that lead to the products, and those were at most 0.5 eV lower.", "As a test of the program alone, VASP made r²SCAN+rVV10 single points on the same structures for 1099 steps of smaller fragments without spin. Its barriers differed from our DFT code's by a mean 0.004 eV (0.6% of their mean size), and by at most 0.03."], "outcome": "On the lowest proposed path DFT couldn't converge this step's saddle, so the barrier is only an estimate, which may be too high or too low. The top is no stationary point: DFT relaxed it with its reacting coordinates held where PET-MAD's path was highest, and with springs on any other bond within the adsorbate that was about to part. ", "reaction_energy_eV": {"rev-vdW-DF2": 0.96, "r²SCAN+rVV10": 0.97, "optB88-vdW": 1.04, "RPBE": 1.03, "range": "0.08 eV, 8% of their mean size (0.08 eV without RPBE)", "signs": "agree"}, "in_rev-vdW-DF2": {"apart": {"WF5*": "W to 4 W; F to 1 W (×4)", "AlH3F*": "Al to 3 W; H to 1 W (×3)", "AlH2F*": "Al to 3 W; H to 1 W (×2)", "WHF5*": "W to 4 W; F to 1 W (×4); H to 3 W"}, "at_the_top": {"bonds_to_the_slab_Å": {"W1–W(s)": [2.56, 2.77, 2.91, 3.09], "F2–W(s)": [2.19, 2.32], "F3–W(s)": [2.19], "F4–W(s)": [2.16], "F5–W(s)": [2.21], "Al7–W(s)": [2.57, 2.7, 2.98], "H9–W(s)": [1.86], "H10–W(s)": [1.83], "H11–W(s)": [1.84]}, "own_bonds_Å": {"W1–F2": 2.42, "W1–F3": 2.0, "W1–F4": 2.09, "W1–F5": 2.0, "W1–F6": 1.92, "Al7–F8": 1.65, "W1–H9": 1.82, "Al7–H10": 1.78, "Al7–H11": 1.83}, "bader_charge_e": -1.82, "bader_charges_e": {"W1": 1.87, "F2": -0.69, "F3": -0.66, "F4": -0.68, "F5": -0.66, "F6": -0.61, "Al7": 1.95, "F8": -0.86}, "work_function_eV": {"clean": 5.02, "with_it": 5.98}, "d_band_centre_of_the_bonded_atoms_when_clean_eV": 0.0, "largest_move_of_a_slab_atom_Å": 0.13, "wavenumbers_cm-1": "16i 50 60 75 84 125 133 137 143 160 172 205 231 237 242 254 266 303 311 330 407 470 473 485 600 749 834 970 1126 1231 1496 1506 1539"}}, "notes": ["Past the top further bonds part, to give WHF4* + AlH2F* + F*, so the path doesn't end at the equation's products, and any backward rate follows only from detailed balance.", "In optB88-vdW the top lies below the reactants or the products, so the barrier is only the rise to the higher of those."], "run_times": ["a search for a fragment's poses with the learned potential PET-MAD (70 atoms): 422 s on 16 vCPUs (Intel Xeon).", "a search for a step's saddles with the learned potential PET-MAD (75 atoms): 3,209 s on 16 vCPUs (Intel Xeon).", "rev-vdW-DF2 search for a saddle and its ends in our DFT code, with the learned potential PET-MAD choosing the steps, 2 runs (75 atoms): 4,040 to 16,254 s each on 16 vCPUs (AMD EPYC, Intel Xeon).", "rev-vdW-DF2 relaxation of a slab in our DFT code (64 atoms): 78 s on 16 vCPUs (Intel Xeon).", "rev-vdW-DF2 single point on a slab in our DFT code, with a search for lower electronic states, 3 runs (64 to 75 atoms): 122 to 999 s each on 16 vCPUs (AMD EPYC, Intel Xeon).", "r²SCAN+rVV10 single point on a slab in our DFT code, with a search for lower electronic states, 2 runs (64 to 75 atoms): 151 to 218 s each on 16 vCPUs (AMD EPYC).", "optB88-vdW single point on a slab in our DFT code, with a search for lower electronic states, 2 runs (64 to 75 atoms): 45 to 72 s each on 16 vCPUs (AMD EPYC, Intel Xeon).", "RPBE single point on a slab in our DFT code, with a search for lower electronic states, 2 runs (64 to 75 atoms): 29 to 109 s each on 16 vCPUs (AMD EPYC, Intel Xeon).", "searches for saddles and their ends with a learned potential, and not DFT (75 atoms): 28 s on one shared H100.", "rev-vdW-DF2 force constants of an adsorbate by finite differences in our DFT code, 2 runs (75 atoms): 1,178 to 1,514 s each on 16 vCPUs (AMD EPYC, Intel Xeon)."]}